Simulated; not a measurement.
{"formula": "CsRb6KO", "space_group": "P1", "property": "Bader charges", "method": {"name": "r²SCAN, with Bader's analysis of the density", "program": "our DFT code", "known_error": "In our tests on over 100 crystals, our DFT code's and VASP's mean charges of an element differed by 0.01 e in the median, and by about 0.3 e at most, in perchlorates, where our DFT code's match a calculation with all the electrons."}, "notes": ["Sites are numbered by element in the order of the structure's list, and are given only where an element's atoms differ by 0.05 e or more.", "A Bader charge is not an oxidation state: in a salt it's usually smaller, and in an alloy it also counts how the atoms share the space.", "Our own script averages the atoms' charges, and gives any maximum of the density on a bond between two like atoms of a non-metal or metalloid to those atoms.", "Electrons between the atoms, as in an electride, count as an atom's unless the density has a maximum there."], "caution": "The crystal's structure or ground state is in some doubt; see the notes after the results.", "structure": {"cell": {"a": 9.218, "b": 9.24, "c": 8.943, "alpha": 89.89, "beta": 89.81, "gamma": 59.39}, "sites": [["Cs", "1a", 0, 0, 0], ["Rb", "1a", 0.5429, 0.4874, 0.6825], ["Rb", "1a", 0.3367, 0.9078, 0.4552], ["Rb", "1a", 0.5616, 0.8768, 0.8391], ["Rb", "1a", 0.7514, 0.5156, 0.3081], ["Rb", "1a", 0.9808, 0.4864, 0.687], ["Rb", "1a", 0.7643, 0.907, 0.4594], ["K", "1a", 0.3132, 0.3894, 0.1632], ["O", "1a", 0.6559, 0.6975, 0.5737]], "relaxed_in": "r²SCAN", "starting_structure": "a calculated one from the Alexandria database"}, "values": {"mean_charges_e": {"Cs": 0.3, "Rb": 0.36, "K": -0.95, "O": -1.53}, "charges_of_unlike_sites_e": {"Rb1": 0.48, "Rb2": 0.25, "Rb3": 0.34, "Rb4": 0.31, "Rb5": 0.47, "Rb6": 0.34}, "mean_basin_volumes_Å3": {"Cs": 85.1, "Rb": 64.8, "K": 158.4, "O": 23.2}}, "ground_state": {"method": "r²SCAN", "program": "our DFT code", "energy_above_hull_meV_per_atom": 26, "magnetic_order": "none"}, "notes_on_the_results": {"notes": ["The remaining notes are on the crystal's structure and ground state.", "The crystal's relaxation moved far from the starting structure."]}, "run_times": {"this_property": ["Our DFT code, r²SCAN single point with Bader charges (9 atoms, 180 k-points): 81 s on 16 vCPUs (Intel Xeon)."]}}